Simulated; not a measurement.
{"formula": "Li3Sc3GeSe8", "space_group": "R-3m", "property": "relaxed structure and formation energy", "method": {"name": "r²SCAN", "program": "dft", "known_error": "On compounds other than oxides and halides in our tests, it missed measured formation enthalpies by 0.06 eV per atom and volumes by 1.6% on average. Its competing phases and elements may have used any of our builds. Put on one zero, their energies agreed within 0.13 meV per atom in nine of ten, but about one magnetic run in fifty ended in another state."}, "notes": ["A learned potential took the relaxation's first steps, and DFT finished it. No distortion of lower symmetry was looked for, except any that an order of spins or orbitals brings, so the crystal may be unstable against one.", "The hull is built from a list of measured and predicted phases of these elements, in the same method. Most of those were relaxed by a learned potential and then loosely by DFT, which in a few left the potential's cell as it was.", "In our tests the cohesive energies of 22 transition metals missed by 0.4 eV per atom on average, and a compound carries its elements' errors in proportion.", "A label such as Se1 counts that element's sites, in the structure's order.", "Our list of phases has no other structure of this formula, so none was compared."], "caution": "Some of these results are doubtful; see the notes after them.", "values": {"formation_energy_eV_per_atom": -1.466, "energy_above_hull_meV_per_atom": 62, "cohesive_energy_eV_per_atom": 4.19, "band_gap_eV": 0.0, "states_at_fermi_level_per_eV_per_atom": 0.06, "unenhanced_sommerfeld_coefficient_mJ_per_K2_per_mol_of_atoms": 0.14, "density_g_per_cm3": 4.39, "volume_Å3_per_atom": 21.7, "magnetic_order": "none", "dimensions_of_bonding": 3, "is_polar": false, "nearest_neighbours_Å": {"Ge–Se": 2.6, "Sc–Se": 2.69, "Li–Se": 2.76}, "neighbours": {"Li": "6 Se (4 at 2.76 and 2 at 2.77 Å) [LiSe₆ octahedron, angles 83 to 97°]", "Sc": "6 Se (2 at 2.69 and 4 at 2.71 Å) [ScSe₆ octahedron, angles 85 to 95°]", "Ge": "6 Se at 2.60 Å [GeSe₆ octahedron]", "Se1": "3 Sc at 2.69 Å and 3 Li at 2.77 Å", "Se2": "1 Ge at 2.60 Å, 2 Sc at 2.71 Å and 2 Li at 2.76 Å"}, "shortest_distances_of_other_pairs_Å": {"Li–Li": 3.82, "Sc–Sc": 3.82, "Sc–Ge": 3.82, "Li–Sc": 3.9, "Li–Ge": 3.9}, "lowest_mixture_of_other_formulas": [{"formula": "LiScSe2", "space_group": "R-3m", "share_of_atoms": 0.8, "formation_energy_eV_per_atom": -1.831, "structure_is_by_analogy": true}, {"formula": "GeSe2", "space_group": "P2_1/c", "share_of_atoms": 0.2, "formation_energy_eV_per_atom": -0.317, "structure_is_from": "the Materials Project"}], "energy_above_that_mixture_meV_per_atom": 62}, "structure": {"cell": {"a": 7.649, "c": 19.27}, "sites": [["Li", "9d", 0.5, 0, 0.5], ["Sc", "9e", 0.5, 0, 0], ["Ge", "3a", 0, 0, 0], ["Se", "6c", 0, 0, 0.2533], ["Se", "18h", 0.1597, 0.8403, 0.0781]], "relaxed_in": "r²SCAN", "before_relaxation": {"source": "a calculated one from the Alexandria database", "space_group": "R-3m", "cell": {"a": 7.666, "c": 19.416}, "sites": [["Li", "9d", 0.5, 0, 0.5], ["Sc", "9e", 0.5, 0, 0], ["Ge", "3a", 0, 0, 0], ["Se", "6c", 0, 0, 0.2527], ["Se", "18h", 0.1608, 0.8392, 0.0785]]}}, "notes_on_the_results": {"notes": ["The states at the Fermi level are averaged over about 0.1 eV. Its bands overlap so little that this average may be what gives it most of them, so they and the Sommerfeld coefficient are only rough.", "Through its 6 Se, Li shares edges with 4 Li, 4 Sc and 2 Ge, and corners with 6 Sc. Through its 6 Se, Sc shares edges with 4 Li, 4 Sc and 2 Ge, and corners with 6 Li. Through its 6 Se, Ge shares edges with 6 Li and 6 Sc.", "The formation energy is relative to bcc Li, hcp Sc (ferromagnetic in r²SCAN, unlike the real metal; the moments lower that metal by about 40 meV per Sc atom), diamond Ge and trigonal Se.", "No lower state came from starting with parallel spins.", "Any gap is under 0.05 eV, as the valence and conduction bands touch or nearly do.", "Its bands, in r²SCAN, touch or overlap only slightly, and that functional can close a real gap."]}, "run_times": {"relaxation_and_ground_state": ["The learned potential PET-MAD, first guess at the structure, which DFT may not use (15 atoms): 10 s on 4 vCPUs (AMD EPYC).", "r²SCAN single point, 4 runs (15 atoms): from 18 s (5×5×5 k-mesh, light settings) to 33 s (5×5×5 k-mesh, spin-polarised, light settings) on 4 vCPUs (Intel Xeon), summing to 1.9 min.", "r²SCAN single point (15 atoms, 7×7×7 k-mesh): 10 s on 16 vCPUs (Intel Xeon).", "r²SCAN relaxation (15 atoms, 5×5×5 k-mesh, 5 steps): 17 s on 16 vCPUs (Intel Xeon).", "r²SCAN single point with band energies, 3 runs (15 atoms, 5×5×5 k-mesh): from 10 s (bands at 38 k-points) to 36 s (bands at 279 k-points) on 16 vCPUs (Intel Xeon), summing to 62 s.", "Together these used 32 vCPU-minutes."]}}